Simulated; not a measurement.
{"formula": "Hf4InSnC2", "space_group": "P-6m2", "property": "Mössbauer parameters", "of": {"nucleus": "119Sn"}, "method": {"name": "r²SCAN", "program": "dft", "known_error": "In our tests its isomer shifts missed 27 measured ones by 0.12 mm/s on average, and its splittings were typically a quarter off, and too large for tin(II)."}, "notes": ["The parameters are for atoms at rest. Velocities are for the γ ray of 23.87 keV. The splitting has the sign of eQVzz, for the excited level's tabulated quadrupole moment Q of −132 mb (Stone, IAEA, INDC(NDS)-0833, 2021).", "The isomer shift is against CaSnO₃ or SnO₂, from the density at the nucleus by a straight line that is fitted to the measured shifts of 27 sites. How well it ranks similar crystals hasn't been tested.", "Spin–orbit coupling is left out, which can move the gradients at and beside Hf, In and Sn. In our tests it moved some heavy elements' by next to nothing, and Bi's in Bi₂Se₃ by over half."], "values": {"sites": {"Sn": {"isomer_shift_mm_per_s": 2.02, "quadrupole_splitting_mm_per_s": 2.43, "Vzz_1e21_V_per_m2": -29.3, "asymmetry": 0, "Vzz_axis": "along c"}}}, "structure": {"cell": {"a": 3.325, "c": 14.58}, "sites": [["Hf", "2g", 0, 0, 0.3359], ["Hf", "2h", "1/3", "2/3", 0.1689], ["In", "1a", 0, 0, 0], ["Sn", "1d", "1/3", "2/3", 0.5], ["C", "2i", "2/3", "1/3", 0.252]], "relaxed_in": "r²SCAN", "starting_structure": "a calculated one from the Open Quantum Materials Database"}, "ground_state": {"method": "r²SCAN", "program": "dft", "energy_above_hull_meV_per_atom": 0, "magnetic_order": "none"}, "notes_on_the_results": {"notes": ["By Löwdin's projections, Sn's valence shell holds 1.40 s and 2.84 p electrons, of which the p orbital along the axis of Vzz holds 1.20 electrons, and the two across it 0.82 each on average. These counts move charge from anions to cations, so they compare only between sites with like neighbours, and to about 0.03 electron. In our tests such counts followed large changes of a gradient, but not always those of about 10%. In a few test crystals an s electron was worth about +3.6 mm/s of shift, and a p electron −0.4."]}, "run_times": {"this_property": ["r²SCAN single point with electric field gradients (8 atoms, 3,750 k-points): 24 s on 16 vCPUs (AMD EPYC).", "r²SCAN single point with electric field gradients (8 atoms, 1,805 k-points): 40 s on 4 vCPUs (AMD EPYC).", "r²SCAN single point (8 atoms, 900 k-points): 39 s on 4 vCPUs (AMD EPYC).", "Together these used 12 vCPU-minutes."]}}